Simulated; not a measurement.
{"formula": "C6H16I4N2Pb", "space_group": "P2_1/c", "property": "orbital make-up of the electronic states", "method": {"name": "r²SCAN+rVV10, with Löwdin's projections of the states", "program": "our DFT code", "known_error": "In our tests on 61 crystals, our DFT code and VASP agreed within 0.05 eV on a centre and 1 point on a share nine times in ten, but another choice of orbitals often changes a share by 10 to 60% of itself, and typically moves a centre by 0.1 eV, or by 0.3 for an early metal's d and 0.7 for a metal's p."}, "notes": ["Our DFT code projects the states on free atoms' orbitals, made orthogonal by Löwdin's method, and our own script averages over energy, so counts and shares are approximate.", "A shell's centre is the mean energy of the middle 80% of its filled states, over all its element's atoms, and its marks are the means around their 10% and 90% points. Its count includes its share of the bonds, so a formally empty shell has one too.", "Energies are from the valence-band top, and states are counted down to −12 eV, or −17 for Pb 6s. A shell may have gaps between its marks, so its centre is a mean and needn't be a level. Weight in a distant band can pull a mark far out, and the centre too.", "The shares of the highest filled and the lowest empty state are means over any states that are degenerate with them. Those within 0.3 eV can differ, since a flatter band nearby can outweigh that state.", "The rest of the states lies in shells that aren't named, such as most elements' outer s, or in no orbital, as between the atoms.", "These states are calculated without spin–orbit coupling, which would split I 5p and Pb 6p.", "The remaining notes are on the crystal's structure and ground state.", "Without spin–orbit coupling, the gap in r²SCAN+rVV10 of a halide of Tl or Pb is typically about 10% too narrow.", "With spin–orbit coupling a gap in r²SCAN+rVV10 is usually too narrow, so it needn't be nearer the real one than the gap without."], "caution": "Some of these results are doubtful; see the notes after them.", "structure": {"cell": {"a": 11.806, "b": 8.945, "c": 8.602, "beta": 109.72}, "sites": [["N", "4e", 0.2418, 0.0369, 0.6758], ["H", "4e", 0.1811, 0.531, 0.0906], ["H", "4e", 0.2182, 0.4565, 0.2809], ["H", "4e", 0.235, 0.1442, 0.6276], ["H", "4e", 0.3014, 0.7476, 0.7065], ["H", "4e", 0.3303, 0.6138, 0.9695], ["H", "4e", 0.4298, 0.0538, 0.8052], ["H", "4e", 0.4899, 0.5865, 0.0904], ["H", "4e", 0.4606, 0.7266, 0.3285], ["Pb", "2a", 0, 0, 0], ["C", "4e", 0.3657, 0.5196, 0.2193], ["C", "4e", 0.3817, 0.6846, 0.2325], ["C", "4e", 0.3989, 0.6015, 0.0898], ["I", "4e", 0.0525, 0.6946, 0.8339], ["I", "4e", 0.2779, 0.0854, 0.0983]], "relaxed_in": "r²SCAN+rVV10", "starting_structure": "a measured one from the Crystallography Open Database"}, "values": {"filled_shells": {"N 2p": {"electrons_per_atom": 4.0, "centre_eV": -8.92, "lower_mark_eV": -11.0, "upper_mark_eV": -5.8}, "H 1s": {"electrons_per_atom": 0.7, "centre_eV": -7.2, "lower_mark_eV": -10.9, "upper_mark_eV": -3.4}, "Pb 6s": {"electrons_per_atom": 2.0, "centre_eV": -6.92, "lower_mark_eV": -8.9, "upper_mark_eV": -1.7}, "Pb 6p": {"electrons_per_atom": 1.6, "centre_eV": -3.21, "lower_mark_eV": -11.3, "upper_mark_eV": -1.7}, "C 2p": {"electrons_per_atom": 3.0, "centre_eV": -4.98, "lower_mark_eV": -9.8, "upper_mark_eV": -2.4}, "I 5p": {"electrons_per_atom": 5.5, "centre_eV": -1.22, "lower_mark_eV": -2.4, "upper_mark_eV": -0.6}}, "shares_within_0.3_eV_of_the_valence_band_top_percent": {"I 5p": 79, "Pb 6s": 17, "Pb 6p": 2, "C 2p": 1, "the rest": 1}, "shares_within_0.3_eV_of_the_conduction_band_bottom_percent": {"Pb 6p": 76, "I 5p": 10, "H 1s": 1, "the rest": 12}, "shares_of_the_highest_filled_state_percent": {"I 5p": 78, "Pb 6s": 20, "the rest": 1}, "shares_of_the_lowest_empty_state_percent": {"Pb 6p": 80, "I 5p": 8, "H 1s": 1, "the rest": 11}}, "ground_state": {"method": "r²SCAN+rVV10", "program": "our DFT code", "energy_above_hull_meV_per_atom": 134, "magnetic_order": "none"}, "notes_on_the_results": {"notes": ["What a shell has below the lowest energy that is counted, as in the 2s bands of N, O and F, is left out, so its count can be short. That limit may run through a band here, so the marks and centres of N 2p, H 1s and Pb 6p may depend on it.", "The remaining notes are on the crystal's structure and ground state.", "The ground state's band edges weren't searched for again with spin–orbit coupling, so its gap with that may be too wide."]}, "run_times": {"this_property": ["Our DFT code, r²SCAN+rVV10 single point with density of states (58 atoms, 3×3×3 k-mesh, 245-point k-mesh for the density of states): 2.3 min on 16 vCPUs (AMD EPYC)."]}}